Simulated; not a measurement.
{"formula": "TiPd4Zn2In", "space_group": "P4/mmm", "property": "plasma frequency and Fermi velocity", "method": {"name": "r²SCAN", "program": "The DFT code and BoltzTraP2 26.3.1", "known_error": "In our tests on 28 metals, its plasma frequencies missed the measured ones by 13% in the median and were mostly too high, most of all in the magnets Fe and FeSn, at 1.7 and 2.6 times the measured."}, "notes": ["BoltzTraP2 interpolated the bands from 396 irreducible k-points. The sums over the Fermi surface are at 300 K, without spin–orbit coupling. The plasma frequency is Drude's, unscreened. All electrons are taken to have one mean free path λ, which isn't calculated. Correlations that make electrons heavier are left out."], "values": {"plasma_frequency_eV": 4.89, "rms_fermi_velocity_1e5_m_per_s": 5.33, "resistivity_times_mean_free_path_1e-16_ohm_m2": 11.7, "lowest_plasma_frequency_eV": 3.81, "highest_plasma_frequency_eV": 5.35, "resistivity_times_mean_free_path_along_best_axis_1e-16_ohm_m2": 9.83, "resistivity_times_mean_free_path_along_worst_axis_1e-16_ohm_m2": 19.3}, "structure": {"cell": {"a": 4.53, "c": 5.938}, "sites": [["Ti", "1a", 0, 0, 0], ["Pd", "4i", 0, 0.5, 0.2452], ["Zn", "1b", 0, 0, 0.5], ["Zn", "1c", 0.5, 0.5, 0], ["In", "1d", 0.5, 0.5, 0.5]], "relaxed_in": "r²SCAN", "starting_structure": "a calculated one from the Open Quantum Materials Database"}, "ground_state": {"method": "r²SCAN", "program": "dft", "energy_above_hull_meV_per_atom": 48, "magnetic_order": "none"}, "notes_on_the_results": {"notes": ["The plasma frequency is 5.35 eV in the ab plane and 3.81 along c, with a root mean square of 4.89. On their own k-mesh, these sums have 0.49 states per eV and atom at the Fermi level.", "The resistivity times λ is 9.83 × 10⁻¹⁶ Ω m² in the ab plane and 19.3 along c, with a harmonic mean of 11.7."]}, "run_times": {"this_property": ["r²SCAN single point with band energies, 2 runs (8 atoms, 360 k-points): 16 s (bands at 72 k-points) and 17 s (bands at 165 k-points) on 4 vCPUs (AMD EPYC).", "r²SCAN single point with band energies, 3 runs (8 atoms, 360 k-points): from 9 s (bands at 396 k-points) to 15 s (bands at 320 k-points) on 16 vCPUs (AMD EPYC), summing to 37 s.", "BoltzTraP2, band interpolation and Boltzmann transport, 3 runs (8 atoms, 5 bands): from 6 s (72 irreducible k-points) to 7 s (165 irreducible k-points) on 4 vCPUs (AMD EPYC), summing to 19 s.", "Together these used 13 vCPU-minutes."]}}